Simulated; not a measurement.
{"property": "hyperfine couplings of a paramagnetic defect, as ESR and ENDOR would see them", "host": "silicon", "formula": "Si", "defect": "an interstitial Y", "symbol": "Y_i", "charge": 2, "spin_S": "1/2", "method": "Every coupling is calculated by DFT, and not measured, in the plane-wave PAW program VASP 6.6.1 (a patched build), with the tensors as in Szász, Hornos, Marsman and Gali (Phys. Rev. B 88, 075202). Each is under its method's name: the screened hybrid HSE06; DD-PBE0, an unscreened hybrid with a share of 1/ε∞ = 0.089 of exact exchange (with ε∞ from HSE06 in our DFT code); the meta-GGA r²SCAN; or the GGA PBEsol. With less exact exchange a trapped carrier tends to spread further. The cell has 216 sites, on r²SCAN's lattice from our DFT code, with the Γ point alone, a cutoff of 400 eV and the PAW files Si_GW and Y_sv. The starting structure and the spin came from an earlier search over sites, shapes and spins, in r²SCAN and HSE06 in our DFT code. HSE06 relaxed it at that spin, aiming at forces under 0.05 eV/Å. Each method was then made self-consistent at that one structure and spin, from HSE06's orbitals. To show the one k-point's error, which is probably smaller in the hybrids, PBEsol was also run on a 2×2×2 Monkhorst–Pack mesh. It leaves out the frozen core's polarisation at Si and Y. The calculation is scalar-relativistic, with no spin–orbit coupling, and so has no g shift and no orbital term. It has no vibrations either. Nuclear spins, moments and abundances are from EasySpin's table, after Stone (IAEA INDC(NDS)-0658 and 0650).", "lab_check": "Couplings of a host's own d metal, or of a guest like it, with spin in its d shell are hardly checked, and may be as poor as those of other transition metals. For transition-metal guests' own nuclei, the method missed its check against 28 measured couplings: HSE06's median error in a coupling's size was 39%, with 8 within 30%. DD-PBE0's was 39%, r²SCAN's 51% and PBEsol's 48%. Even the 16 d³ and d⁵ ions of V to Fe, which have little orbital moment, were all too small in size in HSE06, by 30 to 57%. The 5 d⁷ and d⁸ ions of Co, Ni and Cu, whose orbital term is left out, were all too large, by 15 to 216%. For nuclei other than transition-metal guests' own, the method passed its check against 73 measured couplings of 45 centres: HSE06's median error in a coupling's size was 7%, with 65 within 30%. DD-PBE0's was 7%, r²SCAN's 10% and PBEsol's 19%. HSE06's median error in 16 measured quadrupole couplings' sizes was 8%, and 58 of 71 centres had the point group of their source's model. Signs weren't checked, and many of the measured values were read from abstracts or from others' tables. Another 8 measured centres have no finished calculation.", "known_error": "In tests in HSE06 on a few centres, the largest coupling of the atom with the most spin changed by up to 7% in a cell twice as large (5 centres, in SiC, AlN, Si₃N₄ and HfO₂), by up to 3% with a higher cutoff and finer grids (9 centres), and by under 1% when relaxed further (10). In the first two of those tests, weaker couplings changed by up to 11% and 6%. All of those were at the Γ point. For five more centres in smaller cells of InGaZnO₄, In₂O₃ and ZnO, three of them at a mean-value point, the higher cutoff and finer grids changed none by over 4%. In narrower gaps the spin reaches further, and the errors are larger: for Se⁺ in Si, in PBEsol, 512 sites on a mesh changed the nearest Si's coupling by about 20%, and a weaker one by over a factor of two. Each PAW file was tested on a few small radicals or free ions, against all-electron X2C in PySCF in the same functional, with the coupling's operator by our own code. Each isotope below has VASP's error in a for the worst test with s-like spin, and for the worst with pure p or d spin, whose a comes from polarisation alone, where there was such a test. Those errors are percentages of the all-electron HSE06 value, and a positive one lies on the side away from zero. With p or d spin, much of r²SCAN's and PBEsol's difference from HSE06 in a is this error in the core's treatment, so b and the atoms' spins compare the functionals more fairly. The field gradients weren't tested in that way. Quadrupole couplings of B, Zn, Ga, Ge and In may be somewhat off. Searching 47 defects again, with three times the random moves, found a state that was over 0.1 eV lower at 5 of their 154 stable charges (3%), all in oxides.", "definitions": "Couplings are for H = S·A·I, with the state's whole spin S, and include the sign of the isotope's magnetic moment. The isotropic part a is the contact term. The axial part b is half of the dipolar principal value of largest size, so an axial tensor has a + 2b along its axis and a − b across it. At g = 2, 28.0 MHz splits a line by 1 mT. Vzz is the electric field gradient's principal value of largest size, and η is |Vxx − Vyy|/|Vzz|. In the methods other than HSE06, b and Vzz are from the principal values whose axes lie nearest to HSE06's. An atom's spin is the net spin, in electrons, of all the space that is nearer to it than to any other atom, so a vacancy's is shared among its neighbours. The parts by angular momentum are those within its PAW sphere, which misses much of a diffuse orbital and can take in some of a neighbour's. Places are in Å from the defect's middle. They and the axes are in the Cartesian frame of the primitive cell below. A small v is a vacancy.", "notes": ["Spin lies in the d shell of Y. Except in high-spin d⁵ and octahedral d³, the missing orbital term can change its couplings by up to a factor of three, or even their sign."], "structure_in_HSE06": {"in_words": "One Y lies between the sites, with 10 Si at 2.55 to 2.87 Å.", "atoms_as_element_x_y_z_spin": ["Y 0.00 0.00 0.00 0.19", "Si 1.47 1.47 -1.48 0.03", "Si -1.49 -1.49 -1.52 0.03", "Si 1.52 -1.49 1.49 0.03", "Si -1.49 1.52 1.49 0.03", "Si -0.02 -2.83 0.02 0.03", "Si -0.02 -0.02 2.83 0.03", "Si -2.83 -0.02 0.02 0.03", "Si -0.03 2.86 0.03 0.08", "Si 2.87 -0.03 0.03 0.08", "Si -0.03 -0.03 -2.87 0.08"]}, "spin_on_all_atoms_by_element": {"HSE06": {"Si": 0.81, "Y": 0.19}, "DD-PBE0": {"Si": 0.83, "Y": 0.17}, "r²SCAN": {"Si": 0.83, "Y": 0.17}, "PBEsol": {"Si": 0.87, "Y": 0.13}, "PBEsol on the mesh": {"Si": 0.85, "Y": 0.15}}, "isotopes": {"⁸⁹Y": {"I": "1/2", "γ/2π_MHz/T": -2.095, "natural_abundance_percent": 100.0, "tests_on_radicals": {"with pure d spin": "none", "with s-like spin": {"all_electron_a_in_HSE06_MHz": -782, "VASP's_error_percent": {"HSE06": 3, "r²SCAN": 4, "PBEsol": 3}}, "VASP's_error_in_b_in_HSE06_percent": 8}}, "²⁹Si": {"I": "1/2", "γ/2π_MHz/T": -8.465, "natural_abundance_percent": 4.6832, "tests_on_radicals": {"with s-like spin": {"all_electron_a_in_HSE06_MHz": -416, "VASP's_error_percent": {"HSE06": 1, "r²SCAN": -5, "PBEsol": 2}}, "with pure p spin": {"all_electron_a_in_HSE06_MHz": -145, "VASP's_error_percent": {"HSE06": 3, "r²SCAN": -15, "PBEsol": 8}}, "VASP's_error_in_b_in_HSE06_percent": -1}}}, "about_the_shells": "No symmetry was imposed on the runs. The approximate point group has those of the crystal's operations that keep the nearby atoms within 0.07 Å (0.2 Å in a flexible network, if its bonds match), and the main spins and their couplings within 15%, in HSE06 or on a mesh if one was run. Spins and tensors are averaged over it, since the supercell and its k-point often have less symmetry than the defect. Where they split like nuclei by more than that, the group found is too low. A shell is the nuclei of one element that lie about as far from the defect's middle and whose principal values match within about 5% of the largest, by symmetry or by chance. Its values are their mean, and its place, neighbours and axis are those of one of them. Only the defect's own atoms, those with the most spin and the most strongly coupled are given, and none that lies nearly as close to the defect's image in the next cell. The values are for one frozen structure, whose spin can be gathered on fewer atoms than ESR finds. A real centre that hops or tunnels between like distortions shows their average, and one on another of the host's sites may differ.", "approximate_point_group": "C3v", "shells": [{"nucleus": "⁸⁹Y", "count": 1, "role": "the defect's own and the one with the most spin in HSE06", "place_Å": "0.00 0.00 0.00", "neighbours": "10 Si at 2.55 to 2.87 Å", "spin_on_each_atom": {"HSE06": 0.194, "DD-PBE0": 0.167, "r²SCAN": 0.173, "PBEsol": 0.128, "PBEsol on the mesh": 0.154}, "spin_in_its_sphere_in_HSE06": {"s": 0.003, "p": 0.013, "d": 0.179, "f": 0.001}, "isotropic_a_MHz": {"HSE06": 0.18, "DD-PBE0": -0.54, "r²SCAN": -1.52, "PBEsol": -0.03, "PBEsol on the mesh": -1.11}, "axial_b_MHz": {"HSE06": -1.9, "DD-PBE0": -1.74, "r²SCAN": -1.45, "PBEsol": -1.38, "PBEsol on the mesh": -1.76}, "principal_values_in_HSE06_MHz": [-3.62, 2.08, 2.08], "axis_of_b_in_HSE06": "0.58 0.58 -0.58"}, {"nucleus": "²⁹Si", "count": 1, "place_Å": "1.47 1.47 -1.48", "from_the_nearest_atom_with_the_most_spin_Å": 2.55, "neighbours": "4 Si at 2.31 to 2.54 Å and 1 Y at 2.55 Å", "spin_on_each_atom": {"HSE06": 0.029, "DD-PBE0": 0.03, "r²SCAN": 0.026, "PBEsol": 0.029, "PBEsol on the mesh": 0.033}, "spin_in_its_sphere_in_HSE06": {"s": 0.011, "p": -0.003, "d": 0.006}, "isotropic_a_MHz": {"HSE06": -102, "DD-PBE0": -101, "r²SCAN": -97.1, "PBEsol": -97.7, "PBEsol on the mesh": -92.2}, "axial_b_MHz": {"HSE06": -4.13, "DD-PBE0": -3.16, "r²SCAN": -4.55, "PBEsol": -1.87, "PBEsol on the mesh": -2.44}, "principal_values_in_HSE06_MHz": [-111, -98.4, -98.4], "axis_of_b_in_HSE06": "0.58 0.58 -0.58"}, {"nucleus": "²⁹Si", "count": 3, "place_Å": "-0.03 -0.03 -2.87", "from_the_nearest_atom_with_the_most_spin_Å": 2.87, "neighbours": "4 Si at 2.33 to 2.54 Å and 1 Y at 2.87 Å", "spin_on_each_atom": {"HSE06": 0.078, "DD-PBE0": 0.072, "r²SCAN": 0.078, "PBEsol": 0.061, "PBEsol on the mesh": 0.065}, "spin_in_its_sphere_in_HSE06": {"s": 0.001, "p": 0.025, "d": 0.001}, "isotropic_a_MHz": {"r²SCAN": -10.6, "PBEsol": -4.11, "PBEsol on the mesh": -6.15}, "axial_b_MHz": {"HSE06": -8.53, "DD-PBE0": -7.9, "r²SCAN": -8.87, "PBEsol": -6.56, "PBEsol on the mesh": -6.95}, "principal_values_in_HSE06_MHz": [-24.0, 1.8, 1.33], "axis_of_b_in_HSE06": "0.68 0.68 0.25"}, {"nucleus": "²⁹Si", "count": 3, "place_Å": "-4.12 1.37 -1.37", "from_the_nearest_atom_with_the_most_spin_Å": 4.55, "neighbours": "4 Si at 2.35 to 2.36 Å", "spin_on_each_atom": {"HSE06": 0.005, "DD-PBE0": 0.005, "r²SCAN": 0.005, "PBEsol": 0.005, "PBEsol on the mesh": 0.005}, "spin_in_its_sphere_in_HSE06": {"s": 0.002, "p": 0.001}, "isotropic_a_MHz": {"HSE06": -21.2, "DD-PBE0": -22.2, "r²SCAN": -21.0, "PBEsol": -24.4, "PBEsol on the mesh": -21.3}, "axial_b_MHz": {"HSE06": -0.33, "DD-PBE0": -0.3, "r²SCAN": -0.28, "PBEsol": -0.26, "PBEsol on the mesh": -0.35}, "principal_values_in_HSE06_MHz": [-21.8, -20.9, -20.7], "axis_of_b_in_HSE06": "0.80 -0.43 0.43"}, {"nucleus": "²⁹Si", "count": 3, "place_Å": "-4.13 -4.13 -1.33", "from_the_nearest_atom_with_the_most_spin_Å": 5.99, "neighbours": "4 Si at 2.35 Å", "spin_on_each_atom": {"HSE06": 0.007, "DD-PBE0": 0.007, "r²SCAN": 0.007, "PBEsol": 0.008, "PBEsol on the mesh": 0.007}, "spin_in_its_sphere_in_HSE06": {"s": 0.002, "p": 0.002}, "isotropic_a_MHz": {"HSE06": -16.0, "DD-PBE0": -16.8, "r²SCAN": -16.9, "PBEsol": -18.5, "PBEsol on the mesh": -18.0}, "axial_b_MHz": {"HSE06": -0.62, "DD-PBE0": -0.65, "r²SCAN": -0.69, "PBEsol": -0.72, "PBEsol on the mesh": -0.56}, "principal_values_in_HSE06_MHz": [-17.2, -15.5, -15.3], "axis_of_b_in_HSE06": "0.66 0.66 -0.35"}, {"nucleus": "²⁹Si", "count": 1, "place_Å": "2.81 2.81 -2.81", "from_the_nearest_atom_with_the_most_spin_Å": 4.86, "neighbours": "4 Si at 2.31 to 2.35 Å", "spin_on_each_atom": {"HSE06": 0.0, "DD-PBE0": 0.002, "r²SCAN": 0.0, "PBEsol": 0.004, "PBEsol on the mesh": 0.003}, "spin_in_its_sphere_in_HSE06": {"s": 0.002, "p": -0.001, "d": 0.001}, "isotropic_a_MHz": {"HSE06": -14.7, "DD-PBE0": -14.4, "r²SCAN": -13.7, "PBEsol": -12.7, "PBEsol on the mesh": -12.9}, "axial_b_MHz": {"HSE06": 0.15, "DD-PBE0": 0.02, "r²SCAN": 0.11, "PBEsol": -0.11, "PBEsol on the mesh": -0.04}, "principal_values_in_HSE06_MHz": [-14.9, -14.9, -14.4], "axis_of_b_in_HSE06": "0.58 0.58 -0.58"}, {"nucleus": "²⁹Si", "count": 3, "caution": "Some of these results are doubtful; see the notes after them.", "place_Å": "-1.40 -4.13 1.40", "from_the_nearest_atom_with_the_most_spin_Å": 4.58, "neighbours": "4 Si at 2.34 to 2.36 Å", "spin_on_each_atom": {"HSE06": 0.006, "DD-PBE0": 0.006, "r²SCAN": 0.006, "PBEsol": 0.006, "PBEsol on the mesh": 0.006}, "spin_in_its_sphere_in_HSE06": {"s": 0.001}, "isotropic_a_MHz": {"HSE06": -11.4, "DD-PBE0": -11.6, "r²SCAN": -11.2, "PBEsol": -11.8, "PBEsol on the mesh": -6.92}, "axial_b_MHz": {"HSE06": -0.32, "DD-PBE0": -0.27, "r²SCAN": -0.31, "PBEsol": -0.16, "PBEsol on the mesh": -0.28}, "principal_values_in_HSE06_MHz": [-12.0, -11.1, -11.1], "axis_of_b_in_HSE06": "0.68 0.27 -0.68", "notes_on_the_results": {"caution": ["Between the one k-point and the mesh, PBEsol differs by over a third in this shell's largest hyperfine coupling, so every method is rough there."]}}, {"nucleus": "²⁹Si", "count": 6, "place_Å": "-0.01 5.46 2.75", "from_the_nearest_atom_with_the_most_spin_Å": 6.11, "neighbours": "4 Si at 2.35 to 2.36 Å", "spin_on_each_atom": {"HSE06": 0.007, "DD-PBE0": 0.007, "r²SCAN": 0.007, "PBEsol": 0.007, "PBEsol on the mesh": 0.007}, "spin_in_its_sphere_in_HSE06": {"s": 0.001, "p": 0.001}, "isotropic_a_MHz": {"HSE06": -8.86, "DD-PBE0": -8.57, "r²SCAN": -9.34, "PBEsol": -7.8, "PBEsol on the mesh": -6.71}, "axial_b_MHz": {"HSE06": -0.45, "DD-PBE0": -0.43, "r²SCAN": -0.5, "PBEsol": -0.4, "PBEsol on the mesh": -0.35}, "principal_values_in_HSE06_MHz": [-9.76, -8.6, -8.23], "axis_of_b_in_HSE06": "0.85 -0.47 -0.23"}], "agreement_between_methods": {"about": "Each is against HSE06. The overlap is 1 − Σ|s − s′|/Σ(|s| + |s′|) over all atoms, and is 1 where their spins are the same. The counts and the mean are over the shells above that have a principal value of 5 MHz or more in HSE06, and the mean is of the changes' sizes, in the principal value whose axis lies nearest to that of HSE06's largest.", "DD-PBE0": {"overlap_of_the_atoms'_spins": 0.95, "shells_with_the_same_sign_of_a": "7 of 7", "same_strongest_shell": true, "mean_change_in_the_largest_principal_value_percent": 5}, "r²SCAN": {"overlap_of_the_atoms'_spins": 0.96, "shells_with_the_same_sign_of_a": "7 of 7", "same_strongest_shell": true, "mean_change_in_the_largest_principal_value_percent": 6}, "PBEsol": {"overlap_of_the_atoms'_spins": 0.87, "shells_with_the_same_sign_of_a": "7 of 7", "same_strongest_shell": true, "mean_change_in_the_largest_principal_value_percent": 14}}, "host_crystal": {"space_group": "Fd-3m", "primitive_cell_Å": ["0.0000 2.7221 -2.7221", "-2.7221 -2.7221 0.0000", "0.0000 2.7221 2.7221"], "supercell_matrix": [[-3, -6, -3], [-3, 0, 3], [-3, 0, -3]], "nearest_image_Å": 16.3}, "run_times": ["a rough start in PBEsol or PBEsol+U, an HSE06 relaxation, and the couplings in HSE06 and then in the three other methods, and in PBEsol on a mesh, in VASP (217 atoms): 4,366 s on 32 vCPUs (AMD EPYC)."]}